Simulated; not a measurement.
{"material": "Ni(111) on MgTiO₃(10−14) (ilmenite structure)", "family": "metal films on oxides and halides", "design": {"metal": "Ni(111)", "substrate": "MgTiO3(10-14)"}, "interface": "Ni(111) on MgTiO₃(10−14) (ilmenite structure)", "metal_structure": "fcc", "model": "A clean film on a clean face, at 0 K. It is strained to a common cell with at least six of its atoms to a layer, and never to a smaller one or a multiple of that, even where the two lattices match, so it usually meets the face at many different sites. The work of adhesion is the work to part them, or twice the metal's surface energy if that is less. The contact angle follows from it by the Young–Dupré equation.", "method": "r²SCAN+rVV10 with PAW at 450 eV, in the DFT code. The learned potential PET-MAD searched for the face's reconstruction and the film's placing, and DFT relaxed the lowest that it found, with the ceramic's lower half held and the film's outer layers rigid. There is no dipole correction. Each material's crystal and surface energy, and an insulator's band edges, were calculated once beforehand, and aren't among this design's timed runs.", "check_against_measurements": {"summary": "The work of adhesion was compared with published wetting, mostly read at second hand (Harding 1970, Ogino 1973, Li 1992, Gladkikh 2015, and others). Nearly all is of liquid drops, whose works were divided by 0.78, the median ratio of the liquids' measured tensions to the calculated surface energies. On 46 pairs, changes were 0.73 J/m² off, against 0.84 for predicting none, but changes of substrate alone were no better than predicting none, and Fe, Co and Ni on silica came out about 1 J/m² too low. So the least change is supported only for a change of metal. A single contact angle, fitted to all pairs, does better, at 0.60. Pairs that reacted in the laboratory were left out, though some are allowed here, such as Ti on MgO. The angle was not scored, and the height and the barrier are unchecked. Three pairs that were found later, on Y₂O₃ and BaTiO₃, were missed by 0.4 to 0.6 J/m², and leave those figures nearly as they are. Only 16 of the listed crystals were compared, so the rest are unchecked, as are films of Sb, Bi and compounds.", "properties": {"work of adhesion": {"bar": "missed, with an error in a change of 0.73 J/m² where at most 0.45 was allowed, and 73% of signs right where 80% were needed", "least_change_taken_as_resolved": "0.8 J/m²"}}, "failed": {"a work of adhesion's change between two substrates": "an error in a change of 0.68 J/m², against a bar of 0.45 and 0.60 for predicting no change"}}, "warnings": ["The pair was screened for reactions by a potential with no spin, which can miss this metal's.", "There is no Hubbard U, and no spin unless the metal is a magnet, so electrons that pass to the oxide's cations are poorly described."], "work_of_adhesion_J_per_m2": 1.24, "work_to_part_J_per_m2": 1.24, "work_to_part_before_sides_relax_J_per_m2": 1.72, "work_to_part_by_PET_MAD_J_per_m2": 0.9, "given_back_as_sides_relax_J_per_m2": {"film": 0.15, "ceramic": 0.33}, "contact_angle_degrees": 120, "metal_surface_energy_J_per_m2": 2.47, "ceramic_surface_energy_mean_of_both_faces_J_per_m2": 1.35, "first_layer_above_highest_ceramic_atom_angstrom": 1.5, "first_layer_to_nearest_ceramic_atom": {"Ni–O": {"least_angstrom": 1.82, "mean_angstrom": 2.48, "film_atoms": 14, "film_atoms_near_the_least": 7, "near_means_within_angstrom": 0.35}, "Ni–Mg": {"least_angstrom": 2.67, "mean_angstrom": 3.36, "film_atoms": 14, "film_atoms_near_the_least": 2, "near_means_within_angstrom": 0.35}, "Ni–Ti": {"least_angstrom": 2.58, "mean_angstrom": 3.4, "film_atoms": 14, "film_atoms_near_the_least": 3, "near_means_within_angstrom": 0.35}}, "in_the_top_angstrom_of_a_cell_of_the_bare_face": "3 O and 1 Ti", "area_angstrom2": 74.9, "film_principal_strains": [0.06, -0.0297], "angle_as_laid_between_film_shortest_in_plane_bond_and_face_shortest_repeat_degrees": 0.0, "k_mesh": [5, 2, 1], "electron_barrier_with_HSE06_edges_eV": 1.24, "ceramic_HSE06_gap_on_its_mesh_eV": 5.34, "barrier_range_over_the_middle_atoms_eV": 0.18, "barrier_definition": "The bulk's HSE06 conduction edge, lined up on the electrostatic potential at the slab's middle atoms, less the slab's r²SCAN+rVV10 Fermi level. The range is the span of those atoms' line-ups. That span is between single sites of a thin, relaxed slab, and isn't the mean's error. In 173 test designs the innermost atoms alone moved the mean by at most about 0.25 eV.", "bulk_HSE06_and_r2SCAN_edges_seconds_on_16_CPUs": 20, "crystals": ["MgTiO₃ is indexed in R-3, with a = 5.043 Å, c = 13.833 Å, as DFT relaxed it. It started from the Crystallography Open Database's entry 9003758, which PET-MAD relaxed first."], "structure_relaxed_by_PET_MAD": {"cell_angstrom": [[2.833, 4.172, 0.0], [-12.291, 8.345, 0.0], [0.0, 0.0, 28.969]], "elements": ["O", "O", "O", "O", "O", "O", "Mg", "Mg", "Ti", "Ti", "Ti", "Ti", "Mg", "Mg", "O", "O", "O", "O", "O", "O", "O", "O", "O", "O", "O", "O", "Mg", "Mg", "Ti", "Ti", "Ti", "Ti", "Mg", "Mg", "O", "O", "O", "O", "O", "O", "O", "O", "O", "O", "O", "O", "Mg", "Mg", "Ti", "Ti", "Ti", "Ti", "Mg", "Mg", "O", "O", "O", "O", "O", "O", "O", "O", "O", "O", "O", "O", "Mg", "Mg", "Ti", "Ti", "Ti", "Ti", "Mg", "Mg", "O", "O", "O", "O", "O", "O", "Ni", "Ni", "Ni", "Ni", "Ni", "Ni", "Ni", "Ni", "Ni", "Ni", "Ni", "Ni", "Ni", "Ni", "Ni", "Ni", "Ni", "Ni", "Ni", "Ni", "Ni", "Ni", "Ni", "Ni", "Ni", "Ni", "Ni", "Ni", "Ni", "Ni", "Ni", "Ni", "Ni", "Ni", "Ni", "Ni", "Ni", "Ni", "Ni", "Ni", "Ni", "Ni", "Ni", "Ni", "Ni", "Ni", "Ni", "Ni", "Ni", "Ni", "Ni", "Ni", "Ni", "Ni", "Ni", "Ni"], "positions_angstrom": [[-0.934, 2.451, 5.5], [-7.08, 6.624, 5.5], [-3.63, 3.218, 6.184], [-9.776, 7.39, 6.184], [1.459, 4.124, 6.15], [-4.686, 8.296, 6.15], [-5.586, 3.898, 6.618], [-11.731, 8.07, 6.618], [-2.428, 1.843, 6.478], [-8.574, 6.015, 6.478], [0.164, 3.041, 6.797], [-5.982, 7.214, 6.797], [-2.908, 4.89, 7.056], [-9.054, 9.063, 7.056], [-0.916, 4.713, 7.119], [-7.061, 8.885, 7.119], [-4.874, 5.633, 7.176], [-11.02, 9.806, 7.176], [-1.518, 2.239, 8.0], [-7.664, 6.412, 8.0], [-2.752, 6.767, 8.139], [-8.897, 10.94, 8.139], [0.715, 3.43, 8.873], [-5.43, 7.602, 8.873], [-3.309, 4.28, 8.94], [-9.455, 8.452, 8.94], [-1.298, 3.95, 9.203], [-7.443, 8.123, 9.203], [-4.438, 6.082, 9.178], [-10.583, 10.254, 9.178], [-1.737, 7.272, 9.631], [-7.882, 11.445, 9.631], [-1.51, 1.04, 9.638], [-7.656, 5.212, 9.638], [-5.668, 4.873, 9.895], [-11.813, 9.045, 9.895], [-0.72, 5.748, 9.95], [-6.866, 9.921, 9.95], [-3.394, 6.539, 10.678], [-9.54, 10.712, 10.678], [-1.357, 2.782, 10.856], [-7.502, 6.955, 10.856], [-4.023, 3.564, 11.617], [-10.158, 7.732, 11.593], [0.911, 4.456, 11.619], [-5.224, 8.625, 11.641], [-3.226, 8.285, 11.91], [-9.384, 12.465, 11.847], [-3.013, 2.042, 11.928], [-9.147, 6.218, 11.925], [-0.338, 3.284, 12.32], [-6.485, 7.454, 12.337], [-3.411, 5.374, 12.336], [-9.54, 9.53, 12.302], [-1.431, 5.019, 12.636], [-7.555, 9.196, 12.65], [0.668, 1.732, 12.623], [-5.458, 5.923, 12.686], [-1.994, 2.497, 13.447], [-8.134, 6.696, 13.447], [-3.236, 7.127, 13.611], [-9.386, 11.288, 13.48], [0.16, 3.705, 14.305], [-5.974, 7.906, 14.356], [-3.809, 4.607, 14.36], [-9.952, 8.777, 14.279], [-1.837, 4.272, 14.593], [-7.995, 8.494, 14.618], [1.229, 2.152, 14.53], [-4.896, 6.38, 14.608], [-2.169, 7.559, 15.134], [-8.402, 11.753, 14.993], [0.856, 5.414, 15.088], [-5.31, 9.634, 15.1], [0.074, 1.0, 15.451], [-6.123, 5.248, 15.435], [-1.178, 5.983, 15.407], [-7.366, 10.254, 15.424], [-3.84, 6.875, 16.089], [-10.02, 11.073, 15.87], [-11.125, 13.468, 17.701], [-9.714, 15.546, 17.575], [-12.025, 15.791, 17.502], [-14.382, 16.074, 17.666], [-10.616, 17.931, 17.308], [-13.009, 18.131, 17.527], [-15.46, 18.311, 17.392], [-17.731, 18.754, 17.627], [-14.0, 20.457, 17.547], [-16.353, 20.766, 17.572], [-18.696, 21.036, 17.572], [-8.803, 13.128, 17.444], [-17.197, 23.079, 17.359], [-7.323, 15.168, 17.657], [-10.074, 12.394, 19.548], [-8.652, 14.461, 19.509], [-10.999, 14.841, 19.553], [-13.352, 15.054, 19.504], [-9.618, 16.902, 19.503], [-11.966, 17.183, 19.45], [-14.326, 17.487, 19.525], [-16.7, 17.696, 19.49], [-12.899, 19.539, 19.549], [-15.294, 19.77, 19.473], [-17.646, 20.144, 19.552], [-20.026, 20.406, 19.446], [-16.226, 22.212, 19.505], [-18.567, 22.502, 19.504], [-9.003, 11.414, 21.467], [-7.586, 13.5, 21.467], [-9.949, 13.798, 21.467], [-12.312, 14.096, 21.467], [-8.533, 15.885, 21.467], [-10.896, 16.183, 21.467], [-13.258, 16.481, 21.467], [-15.621, 16.779, 21.467], [-11.842, 18.567, 21.467], [-14.205, 18.865, 21.467], [-16.568, 19.163, 21.467], [-18.931, 19.461, 21.467], [-15.151, 21.249, 21.467], [-17.514, 21.547, 21.467], [-11.209, 13.202, 23.469], [-9.792, 15.289, 23.469], [-12.155, 15.587, 23.469], [-14.518, 15.885, 23.469], [-10.739, 17.673, 23.469], [-13.102, 17.971, 23.469], [-15.465, 18.269, 23.469], [-17.828, 18.567, 23.469], [-14.048, 20.355, 23.469], [-16.411, 20.653, 23.469], [-18.774, 20.951, 23.469], [-8.846, 12.904, 23.469], [-17.357, 23.038, 23.469], [-7.43, 14.991, 23.469]]}, "structure_relaxed_by_DFT": {"cell_angstrom": [[2.833, 4.172, 0.0], [-12.291, 8.345, 0.0], [0.0, 0.0, 28.969]], "elements": ["O", "O", "O", "O", "O", "O", "Mg", "Mg", "Ti", "Ti", "Ti", "Ti", "Mg", "Mg", "O", "O", "O", "O", "O", "O", "O", "O", "O", "O", "O", "O", "Mg", "Mg", "Ti", "Ti", "Ti", "Ti", "Mg", "Mg", "O", "O", "O", "O", "O", "O", "O", "O", "O", "O", "O", "O", "Mg", "Mg", "Ti", "Ti", "Ti", "Ti", "Mg", "Mg", "O", "O", "O", "O", "O", "O", "O", "O", "O", "O", "O", "O", "Mg", "Mg", "Ti", "Ti", "Ti", "Ti", "Mg", "Mg", "O", "O", "O", "O", "O", "O", "Ni", "Ni", "Ni", "Ni", "Ni", "Ni", "Ni", "Ni", "Ni", "Ni", "Ni", "Ni", "Ni", "Ni", "Ni", "Ni", "Ni", "Ni", "Ni", "Ni", "Ni", "Ni", "Ni", "Ni", "Ni", "Ni", "Ni", "Ni", "Ni", "Ni", "Ni", "Ni", "Ni", "Ni", "Ni", "Ni", "Ni", "Ni", "Ni", "Ni", "Ni", "Ni", "Ni", "Ni", "Ni", "Ni", "Ni", "Ni", "Ni", "Ni", "Ni", "Ni", "Ni", "Ni", "Ni", "Ni"], "positions_angstrom": [[-0.934, 2.451, 5.5], [-7.08, 6.624, 5.5], [-3.63, 3.218, 6.184], [-9.776, 7.39, 6.184], [1.459, 4.124, 6.15], [-4.686, 8.296, 6.15], [-5.586, 3.898, 6.618], [-11.731, 8.07, 6.618], [-2.428, 1.843, 6.478], [-8.574, 6.015, 6.478], [0.164, 3.041, 6.797], [-5.982, 7.214, 6.797], [-2.908, 4.89, 7.056], [-9.054, 9.063, 7.056], [-0.916, 4.713, 7.119], [-7.061, 8.885, 7.119], [-4.874, 5.633, 7.176], [-11.02, 9.806, 7.176], [-1.518, 2.239, 8.0], [-7.664, 6.412, 8.0], [-2.752, 6.767, 8.139], [-8.897, 10.94, 8.139], [0.715, 3.43, 8.873], [-5.43, 7.602, 8.873], [-3.309, 4.28, 8.94], [-9.455, 8.452, 8.94], [-1.298, 3.95, 9.203], [-7.443, 8.123, 9.203], [-4.438, 6.082, 9.178], [-10.583, 10.254, 9.178], [-1.737, 7.272, 9.631], [-7.882, 11.445, 9.631], [-1.51, 1.04, 9.638], [-7.656, 5.212, 9.638], [-5.668, 4.873, 9.895], [-11.813, 9.045, 9.895], [-0.72, 5.748, 9.95], [-6.866, 9.921, 9.95], [-3.394, 6.539, 10.678], [-9.54, 10.712, 10.678], [-1.357, 2.782, 10.856], [-7.502, 6.955, 10.856], [-4.021, 3.566, 11.6], [-10.157, 7.735, 11.576], [0.914, 4.455, 11.604], [-5.223, 8.626, 11.62], [-3.231, 8.286, 11.916], [-9.385, 12.467, 11.851], [-3.005, 2.045, 11.931], [-9.138, 6.219, 11.928], [-0.327, 3.28, 12.325], [-6.474, 7.451, 12.337], [-3.406, 5.37, 12.337], [-9.536, 9.524, 12.299], [-1.424, 5.02, 12.624], [-7.554, 9.201, 12.634], [0.674, 1.728, 12.61], [-5.457, 5.919, 12.657], [-1.985, 2.496, 13.436], [-8.125, 6.697, 13.433], [-3.236, 7.121, 13.583], [-9.384, 11.284, 13.457], [0.177, 3.7, 14.297], [-5.958, 7.913, 14.331], [-3.797, 4.605, 14.334], [-9.938, 8.776, 14.261], [-1.828, 4.29, 14.578], [-7.976, 8.514, 14.597], [1.243, 2.142, 14.531], [-4.883, 6.38, 14.597], [-2.164, 7.556, 15.104], [-8.394, 11.74, 14.952], [0.852, 5.417, 15.088], [-5.306, 9.644, 15.103], [0.08, 0.985, 15.418], [-6.109, 5.244, 15.391], [-1.173, 5.997, 15.374], [-7.353, 10.27, 15.381], [-3.839, 6.878, 16.065], [-9.979, 11.046, 15.858], [-11.151, 13.453, 17.722], [-9.739, 15.533, 17.614], [-12.053, 15.789, 17.544], [-14.404, 16.074, 17.68], [-10.64, 17.9, 17.341], [-13.025, 18.131, 17.572], [-15.473, 18.296, 17.415], [-17.749, 18.738, 17.67], [-14.017, 20.457, 17.568], [-16.375, 20.76, 17.598], [-18.713, 21.03, 17.598], [-8.81, 13.13, 17.468], [-17.226, 23.083, 17.393], [-7.342, 15.177, 17.669], [-10.075, 12.4, 19.582], [-8.667, 14.467, 19.545], [-11.016, 14.831, 19.598], [-13.374, 15.05, 19.535], [-9.616, 16.893, 19.546], [-11.974, 17.172, 19.502], [-14.335, 17.486, 19.56], [-16.706, 17.71, 19.533], [-12.91, 19.539, 19.58], [-15.294, 19.787, 19.516], [-17.652, 20.147, 19.595], [-20.028, 20.41, 19.471], [-16.232, 22.204, 19.546], [-18.583, 22.502, 19.54], [-9.004, 11.428, 21.526], [-7.587, 13.515, 21.526], [-9.95, 13.813, 21.526], [-12.313, 14.111, 21.526], [-8.534, 15.899, 21.526], [-10.896, 16.197, 21.526], [-13.259, 16.495, 21.526], [-15.622, 16.793, 21.526], [-11.843, 18.581, 21.526], [-14.206, 18.879, 21.526], [-16.569, 19.177, 21.526], [-18.932, 19.475, 21.526], [-15.152, 21.264, 21.526], [-17.515, 21.562, 21.526], [-11.21, 13.217, 23.528], [-9.793, 15.303, 23.528], [-12.156, 15.601, 23.528], [-14.519, 15.899, 23.528], [-10.74, 17.687, 23.528], [-13.103, 17.985, 23.528], [-15.466, 18.283, 23.528], [-17.828, 18.581, 23.528], [-14.049, 20.37, 23.528], [-16.412, 20.668, 23.528], [-18.775, 20.966, 23.528], [-8.847, 12.919, 23.528], [-17.358, 23.052, 23.528], [-7.43, 15.005, 23.528]]}, "run_times": ["search of a film's placings with PET-MAD (136 atoms): 185 s on 16 vCPUs (AMD EPYC).", "r²SCAN+rVV10 relaxation of a slab (136 atoms): 528 s on 60 vCPUs (Intel Xeon).", "r²SCAN+rVV10 relaxation of a slab, 4 runs (56 to 80 atoms): 62 to 602 s each on 16 vCPUs (AMD EPYC, Intel Xeon).", "r²SCAN+rVV10 levels of a slab (136 atoms): 290 s on 60 vCPUs (Intel Xeon)."]}